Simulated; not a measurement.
{"formula": "CoSb2O6", "space_group": "P4_2/mnm", "property": "relaxed structure and ground state", "method": {"name": "RPBE", "program": "dft", "in_general": "The crystal is relaxed with density functional theory in a plane-wave PAW code, using RPBE, a GGA functional, with spin. DFT starts from a learned potential's guess (PET-MAD or PET-OMat) where that lies near the starting structure, and from the starting structure too where the guess goes far. A few collinear magnetic orders are tried wherever a moment survives, and the relaxation keeps the starting symmetry unless such an order lowers it. All this is at 0 K, for perfectly ordered crystals, without zero-point energy, spin–orbit coupling, a Hubbard U or long-range dispersion forces.", "caveats": ["The ground state's runs didn't search the filling of the open d or f shell, so a state of lower energy, perhaps with a gap, may have been missed."]}, "values": {"volume_Å3_per_atom": 12.05, "density_g_per_cm3": 6.1, "formation_energy_eV_per_atom": -1.057, "band_gap_eV": 0.0, "magnetic_order": "antiferromagnetic", "net_spin_moment_μB_per_formula_unit": 0.0, "largest_atomic_spin_moment_μB": 2.52}, "structure": {"cell": {"a": 4.776, "c": 9.512}, "sites": [["Co", "2a", 0, 0, 0], ["Sb", "4e", 0, 0, 0.3321], ["O", "4f", 0.3085, 0.3085, 0], ["O", "8j", 0.304, 0.304, 0.3296]], "relaxed_in": "RPBE", "starting_structure": "a measured one from the Crystallography Open Database", "before_relaxation": {"space_group": "P4_2/mnm", "cell": {"a": 4.65, "c": 9.276}, "sites": [["Co", "2a", 0, 0, 0], ["Sb", "4e", 0, 0, 0.3358], ["O", "4f", 0.3082, 0.3082, 0], ["O", "8j", 0.3026, 0.3026, 0.3264]]}}, "measured": ["Measured at an unlisted temperature: a = 4.650 Å and c = 9.276 Å (Reimers et al., Journal of Solid State Chemistry 83, 20, 1989; COD 1530639). The relaxed volume is 8.2% larger. In the measured cell, the relaxed fractional coordinates put every atom within 0.04 Å of its measured place."], "notes_on_the_results": {"notes": ["Relaxed CoSb₂O₆: space group P4_2/mnm, 18 atoms in the primitive cell, 12.05 Å³ per atom, 6.10 g/cm³", "Neighbours: Co has 6 O (2 at 2.08 and 4 at 2.09 Å) [CoO₆ octahedron, angles 78 to 102°]. Sb has 6 O (2 at 2.03, 2 at 2.05 and 2 at 2.06 Å) [SbO₆ octahedron, angles 78 to 100°]. O1 has 2 Sb at 2.06 Å and 1 Co at 2.08 Å. O2 has 2 Sb at 2.03 and 2.05 Å and 1 Co at 2.09 Å. The shortest Co–Sb distance is 3.16 Å and Sb–Sb 3.19 Å.", "Formation energy: −1.057 eV per atom, from ferromagnetic hcp Co (space group P6_3/mmc), rhombohedral Sb (space group R-3m) and O₂ molecules.", "Magnetism: antiferromagnetic, with no net moment. Spins are opposed in half of the Co–Co pairs at 4.78 Å and in half at 5.83 Å. The spins form (100) layers 2.4 Å apart, two up and two down. The moments within atomic spheres, whose radii are about 0.4 of each atom's shortest bond and so grow with it, are Co ±2.52, O1 ±0.04, O2 ±0.04 μB.", "This is the lowest state found from six collinear starts. On the structure relaxed from parallel spins, rougher runs with fewer k-points give the states these energies in meV per Co, by the share of Co–Co pairs that are opposed: this order (half at 4.78 Å and half at 5.83 Å), −7.6; parallel, 0; none at 4.78 Å and half at 5.83 Å, +5.1; all at 4.78 Å and half at 5.83 Å, +6.8. With the full k-points, and relaxed only where that promised a gain, this state lies 8.2 meV per Co below parallel spins. Relaxing this order promised next to no gain, so its structure is the one to which the parallel start relaxed. The list leaves out further states, from +8.8 up.", "Band gap (RPBE): none, or under 0.05 eV, as the valence and conduction bands touch or nearly do. The density of states at the Fermi level, averaged over about 0.1 eV, is 0.18 per eV per atom."]}, "run_times": {"this_calculation": ["RPBE single point, 6 runs: from 8 s (18 atoms, 100 k-points, light settings) to 26 s (36 atoms, 50 k-points, spin-polarised, light settings) on 4 vCPUs, summing to 93 s.", "RPBE single point, 5 runs (spin-polarised): from 11 s (36 atoms, 54 k-points, light settings) to 1.8 min (36 atoms, 216 k-points) on 16 vCPUs, summing to 3.1 min.", "RPBE relaxation (18 atoms, 192 k-points, spin-polarised, 7 steps): 39 s on 16 vCPUs (AMD EPYC).", "RPBE single point with band energies, 3 runs (36 atoms, 216 k-points, spin-polarised): from 1.8 min (bands at 22 k-points) to 3.1 min (bands at 120 k-points) on 16 vCPUs (Intel Xeon), summing to 7.3 min.", "Together these used 3.1 vCPU-hours."]}}